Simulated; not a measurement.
{"formula": "RbBO2", "space_group": "R-3c", "property": "relaxed structure and ground state", "method": {"name": "rev-vdW-DF2", "program": "VASP 6.6.1", "in_general": "The crystal is relaxed with density functional theory in VASP, a plane-wave PAW code, using rev-vdW-DF2, a nonlocal van der Waals functional, with spin. DFT starts from a learned potential's guess (PET-MAD or PET-OMat) where that lies near the starting structure, and from the starting structure too where the guess goes far. A few collinear magnetic orders are tried wherever a moment survives, and the relaxation keeps the starting symmetry unless such an order lowers it. All this is at 0 K, for perfectly ordered crystals, without zero-point energy, spin–orbit coupling or a Hubbard U. VASP gives the energies, forces and stresses, and our own optimiser moves the atoms and the cell, with the stress corrected for the finite cutoff."}, "structure": {"cell": {"a": 13.223, "c": 7.604}, "sites": [["Rb", "18e", 0.4394, 0, 0.25], ["B", "18e", 0.1099, 0, 0.25], ["O", "18e", 0.21, 0, 0.25], ["O", "18e", 0.8948, 0, 0.25]], "relaxed_in": "rev-vdW-DF2", "starting_structure": "a measured one from the Crystallography Open Database", "before_relaxation": {"space_group": "R-3c", "cell": {"a": 13.157, "c": 7.743}, "sites": [["Rb", "18e", 0.4382, 0, 0.25], ["B", "18e", 0.1092, 0, 0.25], ["O", "18e", 0.2091, 0, 0.25], ["O", "18e", 0.8954, 0, 0.25]]}}, "values": {"volume_Å3_per_atom": 15.99, "density_g_per_cm3": 3.33, "formation_energy_eV_per_atom": -2.389, "band_gap_eV": 3.96, "least_direct_gap_eV": 3.96, "magnetic_order": "none"}, "measured": ["Measured at an unlisted temperature: a = 13.157 Å and c = 7.743 Å (Schmid and Schnick, Acta Crystallographica C, 2004; COD 2014187). The relaxed volume is 0.8% smaller. In the measured cell, the relaxed fractional coordinates put every atom within 0.02 Å of its measured place."], "notes_on_the_results": {"notes": ["Relaxed RbBO₂: space group R-3c, 24 atoms in the primitive cell, 15.99 Å³ per atom, 3.33 g/cm³", "Neighbours: Rb has 7 O at 2.90 to 3.03 Å. B has 3 O (1 at 1.32 and 2 at 1.42 Å). O1 has 1 B at 1.32 Å and 5 Rb (2 at 2.90, 2 at 2.96 and 1 at 3.03 Å). O2 has 2 B at 1.42 Å (124° apart) and 2 Rb at 2.91 Å. The shortest Rb–B distance is 3.24 Å and Rb–Rb 3.51 Å.", "Formation energy: −2.389 eV per atom, from bcc Rb (space group Im-3m), α-rhombohedral B (space group R-3m) and O₂ molecules.", "Magnetism: no moments survive from a start with parallel spins.", "Band gap (rev-vdW-DF2): 3.96 eV, direct, at Γ."]}, "run_times": {"this_calculation": ["The learned potential PET-MAD, first guess at the structure, which DFT may not use (24 atoms): 9 s on 4 vCPUs (AMD EPYC).", "VASP, rev-vdW-DF2 single point, 2 runs (24 atoms): 91 s (3×3×3 k-mesh, spin-polarised, light settings) and 2.8 min (4×4×4 k-mesh) on 32 vCPUs.", "The learned potential PET-OMat, finite-difference Hessian to precondition DFT's relaxation (24 atoms): 10 s on 4 vCPUs (Intel Xeon).", "VASP, rev-vdW-DF2 relaxation (24 atoms, 3×3×3 k-mesh, 3 steps): 1.9 min on 32 vCPUs (AMD EPYC).", "VASP, rev-vdW-DF2 single point with band energies (24 atoms, 3×3×3 k-mesh, bands at 47 k-points): 3.3 min on 32 vCPUs (AMD EPYC).", "Together these used 5.1 vCPU-hours."]}}